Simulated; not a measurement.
{"formula": "CoBO3", "space_group": "R-3c", "property": "spin–orbit splittings at the band edges", "method": {"name": "r²SCAN with spin–orbit coupling", "program": "dft", "known_error": "In our tests on 11 semiconductors with no atom heavier than tellurium, r²SCAN's split-off energies were typically 5% under the measured ones (in Carrier and Wei, arXiv:cond-mat/0403409), while its gaps are usually too narrow, and its spin splittings have had only one test against measurement (Sakano et al., arXiv:1205.3005)."}, "notes": ["The bands, and so the gap, were made self-consistent with spin–orbit coupling, with no atom moved.", "The crystal has an inversion, which with time reversal keeps every level twofold, so no band's spins are split.", "Coordinates of k are in the reciprocal axes of the conventional cell.", "The remaining notes are on the crystal's structure and ground state.", "In a compound of low-spin Fe, Co or Ni without moments, the gap in r²SCAN+U can be too wide as well as too narrow."], "values": {"r²SCAN_gap_without_the_coupling_eV": 1.21, "r²SCAN_gap_with_the_coupling_eV": 1.21, "valence_top_at": "near k = (0.23, 0.37, 0.98)", "conduction_bottom_at": "zone-boundary point k = (0, 0.5, 1)", "valence_spin_splitting_meV": 0, "valence_spin_splitting_coefficient_α_eV_Å": 0, "conduction_spin_splitting_meV": 0, "conduction_spin_splitting_coefficient_α_eV_Å": 0}, "structure": {"cell": {"a": 4.456, "c": 13.67}, "sites": [["Co", "6b", 0, 0, 0], ["B", "6a", 0, 0, 0.25], ["O", "18e", 0.3081, 0, 0.25]], "relaxed_in": "r²SCAN+U (U = 2.3 eV on Co)", "starting_structure": "a calculated one from the Open Quantum Materials Database"}, "ground_state": {"method": "r²SCAN+U", "program": "dft", "energy_above_hull_meV_per_atom": 49, "magnetic_order": "none"}, "notes_on_the_results": {"notes": ["Without the coupling, neither edge is a threefold level that lies clear of the other bands, so no split-off energy is given."]}, "run_times": {"this_property": ["r²SCAN single point, 2 runs (10 atoms): 6 s (100 k-points) and 8 s (675 k-points) on 4 vCPUs (AMD EPYC).", "r²SCAN single point with band energies, 3 runs (10 atoms, 100 k-points): from 5 s (bands at 29 k-points) to 10 s (bands at 91 k-points) on 4 vCPUs (AMD EPYC), summing to 20 s.", "r²SCAN+SOC single point with band energies (10 atoms, 100 k-points, with a search for the band edges over many further k-points): 6 s on 16 vCPUs (Intel Xeon).", "Together these used 3.9 vCPU-minutes."]}}